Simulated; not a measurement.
{"formula": "NaCu3Te2", "space_group": "R-3m", "property": "band gap under pressure", "method": {"name": "r²SCAN, from cells of slightly less and more volume with the shape and atoms relaxed, at 0 K", "program": "dft", "known_error": "In our tests of r²SCAN on nine mostly stiff crystals without moments, the gap's dE/d ln V was on average 1.0 eV from the measured one and its dE/dP 7 meV per GPa, though a soft crystal's error per GPa can be many times that."}, "notes": ["The slopes leave out spin–orbit coupling, which can change them.", "The remaining notes are on the crystal's structure and ground state.", "r²SCAN puts Cu's and Ag's filled d levels too high, so such a compound's gap is typically 0.6 to 1.1 eV too narrow, and can close.", "With spin–orbit coupling a gap in r²SCAN is usually too narrow, so it needn't be nearer the real one than the gap without."], "caution": "Some of these results are doubtful; see the notes after them.", "structure": {"cell": {"a": 4.246, "c": 23.777}, "sites": [["Na", "3a", 0, 0, 0], ["Cu", "3b", 0, 0, 0.5], ["Cu", "6c", 0, 0, 0.1338], ["Te", "6c", 0, 0, 0.2458]], "relaxed_in": "r²SCAN", "starting_structure": "a calculated one from the Materials Project"}, "values": {"gap_slope_with_pressure_meV_per_GPa": 65.6, "gap_slope_with_log_volume_eV": -2.93, "least_direct_gap_slope_with_log_volume_eV": -2.93, "hydrostatic_bulk_modulus_GPa": 44.6}, "ground_state": {"method": "r²SCAN", "program": "dft", "energy_above_hull_meV_per_atom": 59, "band_gap_eV": 0.62, "band_gap_with_spin_orbit_eV": 0.4, "magnetic_order": "none"}, "notes_on_the_results": {"notes": ["With 2% less and more volume (steps of 0.02 in ln V), and the shape and atoms relaxed, the pressure changes by +0.94 and −0.85 GPa, which is a bulk modulus of 44.6 GPa. Each 1% of volume changes a by 0.22% and c by 0.57%.", "The r²SCAN gap changes by +59 meV when squeezed and by −58 meV when stretched, so dE/d ln V is −2.93 eV and dE/dP is 65.6 meV per GPa.", "The gap stays direct, so the least direct gap has nearly the same slope.", "In this method a strain lowers the structure's energy, so it is mechanically unstable, and these results are for it with its symmetry kept.", "The remaining notes are on the crystal's structure and ground state.", "The crystal's relaxation began in space group R3m with 6 atoms in the primitive cell, and ended within 0.03 Å of the higher symmetry of space group R-3m.", "Another structure of this formula, one from Alexandria in space group C2/m, lies 24 meV per atom below the crystal."]}, "run_times": {"this_property": ["r²SCAN relaxation in a fixed cell, 5 runs (6 atoms, 392 k-points): from 12 s (1 step) to 25 s (4 steps) on 4 vCPUs (AMD EPYC), summing to 88 s.", "r²SCAN single point with band energies, 3 runs (6 atoms, 242 k-points, bands at 39 k-points): 9 s each on 4 vCPUs (AMD EPYC), summing to 27 s.", "Together these used 7.7 vCPU-minutes."]}}